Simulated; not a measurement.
{"material": "Pt₅Al₃ with Cu on 2 of 20 Pt sites", "family": "alloyed compounds of solder joints and wire bonds", "design": {"compound": "Pt5Al3", "pad_additive": "Cu", "pad_percent": 10, "solder_additive": "none", "solder_percent": 40}, "formula": "Pt9CuAl6", "started_from": "a structure of the plain compound from a list of calculated crystals, which a learned potential may have relaxed", "space_group_of_that_start": "Pbam", "method": "r²SCAN, at 0 K, with the cell and atoms relaxed and without spin–orbit coupling", "check_against_measurements": {"summary": "For plain compounds the change of volume passed its check against diffraction, where differences between two missed by 1.6 percentage points (root mean square, 106 crystals), or 2.1 for those of Fe and Co (19). So did an additive's effect on it in alloys without Fe or Co, missing by 0.8 in 10 series. The heat was compared with calorimetry on 52 crystals, and on 11 additions, whose effects it missed by 3.7 kJ for each mole of atoms, against a bar of 2.5, and the energy above rivals is unchecked.", "properties": {"change of volume": {"bar": "missed, with an error in an additive's effect of 1.01 percentage points in alloys with Fe or Co, the only ones that missed, against a bar of 1 and 1.7 for predicting no change", "least_change_taken_as_resolved": "2.2 percentage points"}, "heat of reaction": {"bar": "missed, with an error in a change of 11 kJ for each mole of atoms, against a bar of 8 and 27 for predicting no change", "least_change_taken_as_resolved": "11.1 kJ/mol of atoms"}}}, "warnings": "The compound is in the lowest of the ordered structures that were tried, which isn't always the one that is known, and it may form only when hot or under pressure. Most measured compounds of Cu, Ni, Fe and Co give out more heat than is calculated, so a positive heat needn't mean that one doesn't form. The rivals are the elements and a list of binary compounds, calculated in the same way, with no solid solutions or ternary compounds. Phonons aren't tested.", "volume_change_on_forming_from_the_solid_elements_percent": -6.22, "heat_of_formation_kJ_per_mole_of_atoms": -88.55, "energy_above_its_rivals_kJ_per_mole_of_atoms": 1.27, "rivals_lowest_mixture_by_shares_of_the_atoms": {"Cu3Pt": 0.083, "Pt5Al3": 0.667, "PtAl": 0.25}, "largest_move_of_an_atom_on_relaxing_angstrom": 0.22, "largest_strain_of_the_cells_shape_percent": 1.1, "passes_the_test_of_stability": true, "test_of_stability": "On relaxing, no atom moves by over 0.6 Å and the cell's shape strains by at most 12%. The crystal also lies at most 5 kJ for each mole of atoms above its rivals, or, if the compound without additives already lies above its own rivals, at most 5 kJ more than that.", "volume_cubic_angstrom_per_atom": 14.334, "density_g_per_cm3": 14.345, "structure_before_relaxing": {"cell_angstrom": [[5.4184, 0.0, 0.0], [0.0, 3.9588, 0.0], [0.0, 0.0, 10.752]], "symbols": ["Al", "Al", "Al", "Al", "Al", "Al", "Pt", "Pt", "Pt", "Pt", "Cu", "Pt", "Pt", "Pt", "Pt", "Pt"], "fractional_positions": [[0.68275, 0.5, 0.35918], [0.31725, 0.5, 0.64082], [0.18275, 0.5, 0.14082], [0.81725, 0.5, 0.85918], [0.0, 0.0, 0.5], [0.5, 0.0, 0.0], [0.79535, 0.5, 0.6064], [0.20465, 0.5, 0.3936], [0.29535, 0.5, 0.8936], [0.70465, 0.5, 0.1064], [0.93144, 0.0, 0.26626], [0.06856, 0.0, 0.73374], [0.43144, 0.0, 0.23374], [0.56856, 0.0, 0.76626], [-0.0, 0.0, 0.0], [0.5, 0.0, 0.5]]}, "structure_after_relaxing": {"cell_angstrom": [[5.36, 0.0, 0.0186], [0.0, 3.9933, 0.0], [0.0367, 0.0, 10.7149]], "symbols": ["Al", "Al", "Al", "Al", "Al", "Al", "Pt", "Pt", "Pt", "Pt", "Cu", "Pt", "Pt", "Pt", "Pt", "Pt"], "fractional_positions": [[0.66768, 0.5, 0.3608], [0.31714, 0.5, 0.63995], [0.19564, 0.5, 0.13906], [0.82377, 0.5, 0.86107], [-0.01516, 0.0, 0.49518], [0.50712, 0.0, 0.00441], [0.79393, 0.5, 0.60546], [0.16738, 0.5, 0.3852], [0.29909, 0.5, 0.89468], [0.71285, 0.5, 0.11355], [0.94177, 0.0, 0.25426], [0.07803, 0.0, 0.72678], [0.44109, 0.0, 0.24012], [0.57904, 0.0, 0.77171], [0.00702, 0.0, 0.00475], [0.48362, 0.0, 0.50302]]}, "additives_sites": "One ordered arrangement, the lowest that the learned potential PET-MAD found on relaxing candidates. It also gave the starting volume.", "unused_percentage": "Where the design's additive is \"none\", nothing is added, and the percentage beside it has no effect.", "run_times": ["search of arrangements with the learned potential PET-MAD (32 atoms): 43 s on 16 vCPUs (AMD EPYC).", "r²SCAN relaxation of the cell, 2 runs (16 atoms): 390 to 432 s each on 16 vCPUs (Intel Xeon).", "r²SCAN bands in the DFT code (16 atoms): 68 s on 16 vCPUs (AMD EPYC)."]}